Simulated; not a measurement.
{"material": "amorphous As₁₀In₆Te₇₆Se₈", "nominal_atomic_percent": {"As": 10.0, "In": 6.0, "Se": 8.0, "Te": 76.0}, "how_its_cells_were_made": "A learned potential (a NEP) cooled 6 melts of about 100 atoms (starting temperature 1200 K) at 0.7 K/ps, under 0.3 GPa, and another, PET-MAD, annealed them. VASP, in r²SCAN+rVV10 without spin, then relaxed each glass's atoms and volume at 0 K. The melts were cooled under a load, which was chosen to bring six trial glasses near their measured densities. So fast a quench leaves more disorder than a real glass has, and the composition may really crystallise or unmix.", "cell": "Number 4 of 6. One cell's values scatter about the glass's.", "atoms_in_the_cell": {"As": 10, "In": 6, "Se": 8, "Te": 76}, "structure": {"method": "A learned potential's quench, last relaxed in r²SCAN+rVV10 by our DFT code.", "cubic_cell_side_angstrom": 15.077, "positions_angstrom": {"As": [[0.25, 5.02, 4.61], [1.49, 5.87, 2.61], [3.74, 12.07, 3.84], [12.15, 6.48, 9.89], [7.14, 7.84, 3.92], [2.79, 6.26, 9.7], [4.08, 0.32, 4.98], [13.88, 6.98, 1.07], [2.62, 14.24, 3.32], [11.78, 2.77, 5.99]], "In": [[14.98, 7.71, 7.38], [9.43, 12.6, 0.16], [3.37, 7.22, 5.97], [10.47, 9.24, 1.4], [13.5, 11.37, 0.18], [2.59, 12.86, 15.04]], "Se": [[12.37, 10.89, 2.59], [0.39, 12.65, 1.6], [10.82, 10.62, 14.25], [1.73, 5.68, 7.59], [4.07, 14.57, 1.46], [11.49, 4.54, 4.39], [3.72, 5.92, 3.56], [11.63, 6.99, 1.94]], "Te": [[0.44, 9.17, 9.8], [9.61, 5.44, 12.32], [14.2, 0.47, 4.09], [7.65, 1.88, 10.97], [0.97, 8.69, 4.97], [6.31, 13.98, 5.19], [7.62, 10.73, 10.67], [6.84, 12.06, 1.2], [14.96, 11.67, 8.55], [11.39, 1.74, 1.12], [13.65, 14.78, 1.48], [2.04, 3.13, 5.01], [2.98, 14.62, 10.93], [9.48, 4.98, 0.68], [3.92, 8.23, 12.54], [1.0, 4.74, 13.86], [12.36, 8.89, 10.93], [8.05, 7.42, 0.54], [8.41, 2.37, 3.53], [3.94, 3.57, 12.32], [12.36, 6.68, 7.27], [11.32, 14.44, 6.54], [5.83, 3.2, 3.68], [0.56, 1.73, 6.98], [13.76, 3.8, 7.39], [3.32, 8.81, 8.96], [3.45, 7.24, 15.05], [8.71, 10.14, 3.59], [14.48, 2.52, 10.9], [0.57, 6.26, 11.02], [11.96, 14.66, 12.63], [5.28, 12.07, 13.77], [13.38, 5.28, 14.19], [9.2, 0.4, 0.06], [6.42, 4.65, 8.97], [12.75, 10.57, 7.24], [6.34, 6.94, 12.06], [2.77, 10.54, 1.93], [1.53, 0.06, 13.44], [2.02, 11.42, 5.79], [7.67, 14.79, 2.66], [3.88, 1.48, 14.25], [8.34, 14.69, 9.01], [5.78, 5.41, 6.42], [8.17, 8.83, 13.03], [5.23, 2.06, 8.51], [10.74, 10.55, 9.24], [9.54, 6.42, 9.71], [2.69, 14.12, 6.88], [6.48, 10.5, 7.24], [14.15, 12.78, 12.75], [6.41, 14.49, 12.65], [1.58, 10.84, 13.09], [3.46, 11.83, 11.27], [8.19, 1.26, 6.63], [8.46, 6.93, 5.97], [5.28, 9.38, 5.02], [9.32, 12.52, 7.06], [11.73, 14.81, 9.53], [14.4, 8.87, 14.36], [10.55, 12.73, 2.92], [7.34, 3.44, 14.65], [5.16, 9.09, 1.23], [13.2, 1.97, 13.42], [6.52, 8.4, 9.09], [9.78, 3.41, 7.58], [1.39, 3.53, 1.37], [2.81, 2.62, 9.95], [13.68, 13.24, 5.58], [10.15, 2.75, 11.92], [10.55, 8.9, 5.37], [14.5, 0.05, 9.73], [5.37, 4.36, 1.15], [13.57, 3.97, 2.93], [4.89, 14.02, 8.6], [8.74, 13.05, 12.14]]}}, "density": {"method": "The volume that VASP's r²SCAN+rVV10 gave after the learned potential's quench.", "known_error": "It was about 4% under the measured density in 32 chalcogenide glasses and films.", "g_per_cm3": 5.7}, "thermal_conductivity": {"method": "Calculated by the harmonic theory of Allen and Feldman, in r²SCAN+rVV10 without spin, by our plane-wave PAW DFT code. That relaxed the cell's atoms again at its volume, to 0.003 eV/Å, and found its force constants by perturbation theory, at 300 eV and Γ. They were interpolated to 4×4×4 wavevectors. The long-ranged forces of the Born charges are left out in this cell, where the filled and empty levels at that k-point, which may be a defect's, lie within 0.5 eV, and the levels there are smeared by 0.05 eV. A mode's diffusivity sums its couplings to the others by the heat flux, and we gave that sum's delta function a Gaussian's standard deviation of 0.27 meV, which is four spacings of the lower half of the modes. The modes have Bose–Einstein statistics, and the structure is frozen at every temperature. Anharmonicity, the long free paths of sound waves, any electrons' heat and a film's interfaces are left out.", "known_error": "It usually reads low, and it failed its check on changes. For about 35 chalcogenide glasses and films at room temperature, it gave a median of about 0.75 of the measured value, and 0.6 to 1.15 for eight in ten. Most bulk selenides read about 0.7, as did Ge₂Sb₂Te₅, the best-measured film, while one laboratory's films and two Te-rich glasses mostly read high. It followed the changes among bulk Ge–Ga–Se glasses, but among like tellurides it did worse than assuming none. Other temperatures are unchecked, and many such glasses soften or crystallise below 600 K.", "at_300_k_w_per_m_k": 0.148, "along_x_y_and_z_at_300_k_w_per_m_k": [0.156, 0.141, 0.148], "by_temperature_w_per_m_k": {"100 K": 0.141, "150 K": 0.145, "200 K": 0.147, "250 K": 0.148, "300 K": 0.148, "400 K": 0.149, "500 K": 0.149, "600 K": 0.149}}, "run_times": ["r²SCAN+rVV10 relaxation, perturbation theory and Allen–Feldman sums in our DFT code (100 atoms): 3,349 s on 16 vCPUs (AMD EPYC)."]}